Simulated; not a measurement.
{"formula": "Y3Cu8Zn", "space_group": "R3m", "property": "Bader charges", "method": {"name": "r²SCAN, with Bader's analysis of the density", "program": "our DFT code", "known_error": "In our tests on over 100 crystals, our DFT code's and VASP's mean charges of an element differed by 0.01 e in the median, and by about 0.3 e at most, in perchlorates, where our DFT code's match a calculation with all the electrons."}, "notes": ["Sites are numbered by element in the order of the structure's list, and are given only where an element's atoms differ by 0.05 e or more.", "A Bader charge is not an oxidation state: in a salt it's usually smaller, and in an alloy it also counts how the atoms share the space.", "Our own script averages the atoms' charges, and gives any maximum of the density on a bond between two like atoms of a non-metal or metalloid to those atoms.", "Electrons between the atoms, as in an electride, count as an atom's unless the density has a maximum there."], "values": {"mean_charges_e": {"Y": 1.56, "Cu": -0.56, "Zn": -0.18}, "charges_of_unlike_sites_e": {"Y1": 1.6, "Y2": 1.52, "Y3": 1.54, "Cu1": -0.38, "Cu2": -0.74, "Cu3": -0.6, "Cu4": -0.52}, "mean_basin_volumes_Å3": {"Y": 15.1, "Cu": 15.8, "Zn": 17.1}}, "structure": {"cell": {"a": 5.097, "c": 25.203}, "sites": [["Y", "3a", 0, 0, 0], ["Y", "3a", 0, 0, 0.1276], ["Y", "3a", 0, 0, 0.5171], ["Cu", "3a", 0, 0, 0.3185], ["Cu", "3a", 0, 0, 0.8209], ["Cu", "9b", 0.1673, 0.8327, 0.4014], ["Cu", "9b", 0.1704, 0.8296, 0.9039], ["Zn", "3a", 0, 0, 0.6386]], "relaxed_in": "r²SCAN", "starting_structure": "a calculated one from the Alexandria database"}, "ground_state": {"method": "r²SCAN", "program": "our DFT code", "energy_above_hull_meV_per_atom": 72, "magnetic_order": "none"}, "repeats": [{"of": "Bader's analysis", "report": ["The program critic2 divided VASP's r²SCAN density of our DFT code's structure among the atoms by Bader's method.", "Bader charges, in e, as each element's mean: Y +1.55, Cu −0.56 and Zn −0.20.", "Where an element's atoms differ, their charges by site are: Y1 +1.60, Y2 +1.51, Y3 +1.53, Cu1 −0.36, Cu2 −0.72, Cu3 −0.60 and Cu4 −0.52."]}], "run_times": {"this_property": ["Our DFT code, r²SCAN single point with Bader charges (12 atoms, 500 k-points): 95 s on 4 vCPUs (Intel Xeon)."]}}